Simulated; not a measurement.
{"formula": "ZrW2O8", "space_group": "P2_13", "property": "the band gap as a Kohn–Sham gap plus an explicit derivative discontinuity", "method": {"name": "the GLLB-SC potential, starting from the crystal as relaxed in r²SCAN", "program": "GPAW 26.7.0", "run_in": "GLLB-SC", "in_general": "Kuisma and colleagues' potential (2010) models exact exchange, and jumps when an electron is added. It runs self-consistently on the ground state's structure, in any antiferromagnetic order, without spin–orbit coupling. Against measured gaps (Tran and Blaha's list, 2017), at measured cells, ours err by 0.35 eV without bias for 29 common s–p semiconductors. They average 0.8 eV too high for 19 wide-gap insulators, and 0.9 too low for four copper(I) compounds. GPAW gives the levels and the discontinuity, and our own scripts find the band edges. Any check in JDFTx uses pseudopotentials from an atomic solver of our own, since it can't read GPAW's files."}, "structure": {"cell": {"a": 9.21}, "sites": [["Zr", "4a", 0.2516, 0.2516, 0.2516], ["W", "4a", 0.5914, 0.5914, 0.5914], ["W", "4a", 0.8497, 0.8497, 0.8497], ["O", "4a", 0.484, 0.484, 0.484], ["O", "4a", 0.7409, 0.7409, 0.7409], ["O", "12b", 0.036, 0.8064, 0.8166], ["O", "12b", 0.0442, 0.3036, 0.188]], "relaxed_in": "r²SCAN", "starting_structure": "a measured one from the Crystallography Open Database"}, "values": {"band_gap_in_GLLB-SC_in_eV": 6.35, "excess_of_the_least_direct_gap_over_the_band_gap_in_GLLB-SC_in_eV": 0.06}, "notes_on_the_results": {"notes": ["Band gap in GLLB-SC, by GPAW, on the structure that r²SCAN gave: 6.35 eV, indirect, from R to X. The least direct gap is 6.41 eV, at a point near k = (0.4, 0, 0.33). Here k is in the reciprocal axes of the conventional cell.", "The Kohn–Sham levels lie 4.91 eV apart, and the derivative discontinuity raises the empty ones by 1.44 eV.", "Band gap in r²SCAN itself, by our DFT code in the ground state: 4.16 eV, indirect, from R to a point near k = (0.43, 0, 0)."]}, "run_times": {"this_calculation": ["GPAW, GLLB-SC ground state and band-edge search (44 atoms, 3×3×3 k-mesh): 6.0 h on 16 vCPUs (Intel Xeon)."]}}